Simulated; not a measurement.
{"formula": "TaSn", "space_group": "P2_13", "property": "relaxed structure and formation energy", "method": {"name": "r²SCAN", "program": "our DFT code", "known_error": "On alloys and other crystals with few anions or none in our tests, it missed measured formation enthalpies by 0.05 eV per atom and volumes by 1.5% on average. Its competing phases and elements may have used any of our builds. Put on one zero, their energies agreed within 0.13 meV per atom in nine of ten, but about one magnetic run in fifty ended in another state."}, "notes": ["A learned potential took the relaxation's first steps, and DFT finished it. No distortion of lower symmetry was looked for, except any that an order of spins or orbitals brings, so the crystal may be unstable against one.", "The values with spin–orbit coupling rest on a further run, with no atom moved. All the others leave it out. In our tests on six compounds, our DFT code and VASP differed by 0.01 eV per atom on average in the coupling's effect on the formation energy.", "The hull is built from a list of measured and predicted phases of these elements, in the same method. Most of those were relaxed by a learned potential and then loosely by DFT, which in a few left the potential's cell as it was.", "In our tests the cohesive energies of 22 transition metals missed by 0.4 eV per atom on average, and a compound carries its elements' errors in proportion.", "The states at the Fermi level are averaged over about 0.1 eV.", "The formation energy is relative to bcc Ta and grey Sn.", "Our list of phases has no other structure of this formula, so none was compared.", "r²SCAN puts grey tin, the reference for Sn, about 0.1 eV per atom too far below white tin, the metal (against the real difference in Mehl et al., arXiv:2010.07168). So a metal's formation energy can be about 0.1 eV too high for each Sn atom, as our fit to measured intermetallics also finds, with a wide scatter. That changes its energy above the hull only where elemental Sn is a competing phase."], "values": {"formation_energy_eV_per_atom": 0.052, "energy_above_hull_meV_per_atom": 109, "cohesive_energy_eV_per_atom": 5.56, "band_gap_eV": 0.0, "states_at_fermi_level_per_eV_per_atom": 0.34, "unenhanced_sommerfeld_coefficient_mJ_per_K2_per_mol_of_atoms": 0.81, "density_g_per_cm3": 12.51, "volume_Å3_per_atom": 19.89, "magnetic_order": "none", "formation_energy_with_spin_orbit_eV_per_atom": 0.04, "band_gap_with_spin_orbit_eV": 0.0, "states_at_fermi_level_with_spin_orbit_per_eV_per_atom": 0.35, "dimensions_of_bonding": 3, "is_polar": false, "nearest_neighbours_Å": {"Ta–Sn": 2.75}, "neighbours": {"Ta": "7 Sn (1 at 2.75, 3 at 2.86 and 3 at 3.00 Å) and 6 Ta at 3.33 Å", "Sn": "7 Ta (1 at 2.75, 3 at 2.86 and 3 at 3.00 Å) and 6 Sn at 3.35 Å"}, "lowest_mixture_of_other_formulas": [{"formula": "Ta13Sn3", "space_group": "Pmmm", "share_of_atoms": 0.615, "formation_energy_eV_per_atom": -0.091, "structure_is_from": "our own calculations"}, {"formula": "Sn", "share_of_atoms": 0.385}], "energy_above_that_mixture_meV_per_atom": 109}, "structure": {"cell": {"a": 5.419}, "sites": [["Ta", "4a", 0.1104, 0.1104, 0.1104], ["Sn", "4a", 0.4034, 0.4034, 0.4034]], "relaxed_in": "r²SCAN", "before_relaxation": {"source": "a calculated one from the Alexandria database", "space_group": "P2_13", "cell": {"a": 5.448}, "sites": [["Ta", "4a", 0.11, 0.11, 0.11], ["Sn", "4a", 0.4034, 0.4034, 0.4034]]}}, "notes_on_the_results": {"notes": ["No lower state came from starting with parallel spins."]}, "run_times": {"relaxation_and_ground_state": ["The learned potential PET-MAD, first guess at the structure, which DFT may not use (8 atoms): 14 s on 4 vCPUs (Intel Xeon).", "Our DFT code, r²SCAN single point, 5 runs (8 atoms): from 5 s (54 k-points, spin-polarised) to 21 s (250 k-points, spin-polarised, light settings) on 4 vCPUs (Intel Xeon), summing to 64 s.", "Our DFT code, r²SCAN relaxation (8 atoms, 250 k-points, 5 steps): 10 s on 4 vCPUs (AMD EPYC 9R45).", "Our DFT code, r²SCAN single point with band energies (8 atoms, 250 k-points, bands at 98 k-points): 19 s on 4 vCPUs (Intel Xeon 6975P-C).", "Our DFT code, r²SCAN single point with density of states (8 atoms, 108 k-points, 864-point k-mesh for the density of states): 16 s on 4 vCPUs (Intel Xeon Platinum 8488C).", "Our DFT code, r²SCAN+SOC single point with density of states (8 atoms, 108 k-points, 864-point k-mesh for the density of states): 77 s on 4 vCPUs (Intel Xeon Platinum 8259CL).", "Together these used 13 vCPU-minutes."]}}